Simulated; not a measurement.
{"formula": "KSi", "space_group": "I4_1/acd", "property": "elastic stiffness", "method": {"name": "r²SCAN, from the stresses under strains of about 1% with the atoms relaxed, at 0 K", "program": "dft", "known_error": "In our tests of r²SCAN on semiconductors and insulators without moments, the bulk modulus was typically 6% from the measured one (167 crystals), and the shear modulus 4%, mostly too high (57)."}, "notes": ["The constants are the independent ones, in Voigt's notation, with x along a and y in the plane of a and b.", "The first three moduli are a polycrystal's, as Hill's means of Reuss's and Voigt's bounds, and they give the sound speeds and the Debye temperature. The hydrostatic bulk modulus is a single crystal's, in the limit of zero pressure. The minimum conductivity is Cahill's estimate of what vibrations alone would carry in the same solid fully disordered, at high temperature, and isn't the crystal's.", "An elastically stable crystal can still have unstable vibrations.", "The remaining notes are on the crystal's structure and ground state.", "A real form can lie above another if it is made at high pressure or temperature. DFT can also misrank two forms, as r²SCAN puts rutile above anatase, and hcp Co above bcc.", "The gap in r²SCAN is typically 20 to 30% too narrow, by our tests."], "caution": "The crystal's structure or ground state is in some doubt; see the notes after the results.", "structure": {"origin_choice": 2, "cell": {"a": 10.585, "c": 17.207}, "sites": [["K", "16e", 0.1427, 0, 0.25], ["K", "16f", 0.1221, 0.3721, 0.125], ["Si", "32g", 0.0614, 0.1531, 0.4242]], "relaxed_in": "r²SCAN", "starting_structure": "a calculated one from the Materials Project"}, "values": {"bulk_modulus_GPa": 18.8, "shear_modulus_GPa": 11.5, "young_modulus_GPa": 28.7, "poisson_ratio": 0.25, "elastically_stable": true, "elastic_constants_GPa": {"C11": 31.4, "C12": 11.8, "C13": 12.0, "C33": 35.3, "C44": 12.2, "C66": 12.8}, "density_g_per_cm3": 1.85, "hydrostatic_bulk_modulus_GPa": 18.8, "bulk_modulus_bounds_GPa": [18.8, 18.8], "shear_modulus_bounds_GPa": [11.4, 11.6], "universal_anisotropy_index": 0.06, "bulk_over_shear_modulus": 1.63, "young_moduli_along_x_y_z_GPa": [25.1, 25.1, 28.6], "linear_compressibilities_along_x_y_z_per_TPa": [18.8, 18.8, 15.5], "longitudinal_sound_speed_km_per_s": 4.3, "transverse_sound_speed_km_per_s": 2.49, "mean_sound_speed_km_per_s": 2.77, "debye_temperature_K": 265, "minimum_lattice_thermal_conductivity_W_per_m_K": 0.53}, "ground_state": {"method": "r²SCAN", "program": "dft", "energy_above_hull_meV_per_atom": 15, "magnetic_order": "none"}, "notes_on_the_results": {"notes": ["The remaining notes are on the crystal's structure and ground state.", "The crystal lies 15 meV per atom above another structure of this formula, a measured one (COD 8102921) in space group P-43n."]}, "run_times": {"this_property": ["r²SCAN relaxation in a fixed cell for the elastic constants, 5 runs (32 atoms, 3×3×3 k-mesh): from 12 s (2 steps) to 26 s (4 steps) on 16 vCPUs (AMD EPYC), summing to 1.7 min."]}}